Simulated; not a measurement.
{"formula": "LaZnGe", "space_group": "P-6m2", "property": "plasma frequency and Fermi velocity", "method": {"name": "r²SCAN", "program": "The DFT code and BoltzTraP2 26.3.1", "known_error": "In our tests on 28 metals, its plasma frequencies missed the measured ones by 13% in the median and were mostly too high, most of all in the magnets Fe and FeSn, at 1.7 and 2.6 times the measured."}, "notes": ["BoltzTraP2 interpolated the bands from 216 irreducible k-points. The sums over the Fermi surface are at 300 K, without spin–orbit coupling. The plasma frequency is Drude's, unscreened. All electrons are taken to have one mean free path λ, which isn't calculated. Correlations that make electrons heavier are left out."], "caution": "The crystal's structure or ground state is in some doubt; see the notes after the results.", "values": {"plasma_frequency_eV": 3.41, "rms_fermi_velocity_1e5_m_per_s": 4.31, "resistivity_times_mean_free_path_1e-16_ohm_m2": 19.1, "lowest_plasma_frequency_eV": 2.97, "highest_plasma_frequency_eV": 3.61, "resistivity_times_mean_free_path_along_best_axis_1e-16_ohm_m2": 18.2, "resistivity_times_mean_free_path_along_worst_axis_1e-16_ohm_m2": 21.1}, "structure": {"cell": {"a": 4.268, "c": 4.416}, "sites": [["La", "1a", 0, 0, 0], ["Zn", "1d", "1/3", "2/3", 0.5], ["Ge", "1f", "2/3", "1/3", 0.5]], "relaxed_in": "r²SCAN", "starting_structure": "a calculated one from the Alexandria database"}, "ground_state": {"method": "r²SCAN", "program": "dft", "energy_above_hull_meV_per_atom": 12, "magnetic_order": "none"}, "notes_on_the_results": {"notes": ["The plasma frequency is 3.61 eV in the ab plane and 2.97 along c, with a root mean square of 3.41. On their own k-mesh, these sums have 0.56 states per eV and atom at the Fermi level.", "The resistivity times λ is 18.2 × 10⁻¹⁶ Ω m² in the ab plane and 21.1 along c, with a harmonic mean of 19.1.", "The remaining notes are on the crystal's structure and ground state.", "The crystal lies 12 meV per atom above another structure of this formula, one built by analogy with a form of PrZnGe, in space group P6_3/mmc."]}, "run_times": {"this_property": ["r²SCAN single point with band energies, 3 runs (3 atoms, 9×9×9 k-mesh): from 11 s (bands at 96 k-points) to 16 s (bands at 320 k-points) on 4 vCPUs (Intel Xeon), summing to 39 s.", "BoltzTraP2, band interpolation and Boltzmann transport, 2 runs (3 atoms, 3 bands): 5 s (96 irreducible k-points) and 6 s (216 irreducible k-points) on 4 vCPUs (AMD EPYC).", "Together these used 3.3 vCPU-minutes."]}}